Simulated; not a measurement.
{"formula": "YRh4CuSn2", "space_group": "R-3m", "property": "plasma frequency and Fermi velocity", "method": {"name": "r²SCAN", "program": "The DFT code and BoltzTraP2 26.3.1", "known_error": "In our tests on 28 metals, its plasma frequencies missed the measured ones by 13% in the median and were mostly too high, most of all in the magnets Fe and FeSn, at 1.7 and 2.6 times the measured."}, "notes": ["BoltzTraP2 interpolated the bands from 438 irreducible k-points. The sums over the Fermi surface are at 300 K, without spin–orbit coupling. The plasma frequency is Drude's, unscreened. All electrons are taken to have one mean free path λ, which isn't calculated. Correlations that make electrons heavier are left out."], "structure": {"cell": {"a": 4.475, "c": 22.662}, "sites": [["Y", "3a", 0, 0, 0], ["Rh", "6c", 0, 0, 0.1271], ["Rh", "6c", 0, 0, 0.386], ["Cu", "3b", 0, 0, 0.5], ["Sn", "6c", 0, 0, 0.2444]], "relaxed_in": "r²SCAN", "starting_structure": "a calculated one from the Alexandria database"}, "values": {"plasma_frequency_eV": 3.66, "rms_fermi_velocity_1e5_m_per_s": 5.0, "resistivity_times_mean_free_path_1e-16_ohm_m2": 19.3, "lowest_plasma_frequency_eV": 2.5, "highest_plasma_frequency_eV": 4.12, "resistivity_times_mean_free_path_along_best_axis_1e-16_ohm_m2": 15.5, "resistivity_times_mean_free_path_along_worst_axis_1e-16_ohm_m2": 38.8}, "ground_state": {"method": "r²SCAN", "program": "dft", "energy_above_hull_meV_per_atom": 22, "magnetic_order": "none"}, "notes_on_the_results": {"notes": ["The plasma frequency is 4.12 eV in the ab plane and 2.50 along c, with a root mean square of 3.66. On their own k-mesh, these sums have 0.33 states per eV and atom at the Fermi level.", "The resistivity times λ is 15.5 × 10⁻¹⁶ Ω m² in the ab plane and 38.8 along c, with a harmonic mean of 19.3."]}, "run_times": {"this_property": ["r²SCAN single point with band energies, 2 runs (8 atoms, 392 k-points): 15 s (bands at 66 k-points) and 22 s (bands at 169 k-points) on 4 vCPUs (AMD EPYC).", "r²SCAN single point with band energies, 3 runs (8 atoms, 392 k-points): from 11 s (bands at 438 k-points) to 16 s (bands at 320 k-points) on 16 vCPUs (AMD EPYC), summing to 40 s.", "BoltzTraP2, band interpolation and Boltzmann transport, 3 runs (8 atoms, 6 bands): from 4 s (66 irreducible k-points) to 5 s (438 irreducible k-points) on 4 vCPUs (AMD EPYC), summing to 14 s.", "Together these used 14 vCPU-minutes."]}}